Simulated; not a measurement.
{"formula": "CePd2Sn3", "space_group": "Pbcm", "property": "a calculation that gave no result", "of": {"calculation": "Bader's analysis"}, "method": {"name": "Bader's analysis, for the crystal as relaxed in r²SCAN", "program": "dft"}, "notes": ["The remaining notes are on the crystal's structure and ground state.", "r²SCAN leaves the 4f electron of trivalent Ce at the Fermi level, which can make an insulator a metal. A partly filled 4f shell has several states in r²SCAN, and a calculation can end in one that is up to 0.1 eV per atom above the lowest.", "r²SCAN can give a metal moments that are too large, or that the real one lacks, and can choose the wrong order."], "caution": "The crystal's structure or ground state is in some doubt; see the notes after the results.", "structure": {"cell": {"a": 13.894, "b": 6.31, "c": 6.213}, "sites": [["Ce", "4d", 0.2015, 0.0131, 0.25], ["Pd", "4c", 0.4089, 0.25, 0], ["Pd", "4d", 0.1149, 0.5096, 0.25], ["Sn", "4c", 0.0024, 0.25, 0], ["Sn", "4d", 0.3044, 0.5137, 0.25], ["Sn", "4d", 0.4383, 0.8936, 0.25]], "relaxed_in": "r²SCAN", "starting_structure": "a calculated one from the Materials Project"}, "ground_state": {"method": "r²SCAN", "program": "dft", "energy_above_hull_meV_per_atom": 0, "magnetic_order": "antiferromagnetic", "kind_of_order_is_decided_in_this_method": false}, "notes_on_the_results": {"notes": ["The DFT code has no result, since this run didn't finish.", "The remaining notes are on the crystal's structure and ground state.", "The magnetic order is undecided, since the lowest states are too close to rank with confidence."]}, "run_times": {"this_calculation": ["r²SCAN single point with Bader charges, with its SCF unconverged, 2 runs (48 atoms, 80 k-points, spin-polarised): 82 min to 2.0 h each on 16 vCPUs (AMD EPYC).", "r²SCAN single point with Bader charges, out of memory (48 atoms, 80 k-points, spin-polarised): 3 s on 32 vCPUs (AMD EPYC).", "Together these used 54 vCPU-hours."]}}